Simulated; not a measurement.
{"formula": "Mn3FeN4", "space_group": "I-42m", "property": "magnetic moments under pressure", "method": {"name": "r²SCAN, from cells of slightly less and more volume with the shape and atoms relaxed, at 0 K", "program": "dft", "known_error": "In our tests of r²SCAN on three strongly magnetic metals, the net moment's fall with pressure was within 12% of the measured one in two of them, but three times too small in YFe₂, and in 29 crystals whose d ln m/d ln V was 1 or more, another meta-GGA found no magnetic order in half, and typically differed by a factor of two in the rest."}, "notes": ["r²SCAN can give V, Cr or Mn moments that are too large, or that the real metal lacks, and may then make it far too soft. In one test, on ten metals in which a third or more of the atoms were of those elements and had at least 1 μB, three bulk moduli were 24 to 43% below the measured ones, and the rest within 18%.", "The remaining notes are on the crystal's structure and ground state.", "r²SCAN can give a metal moments that are too large, or that the real one lacks, and can choose the wrong order.", "r²SCAN's large moments on Mn made several metals' volumes over 5% too large in our tests."], "structure": {"cell": {"a": 4.427, "c": 8.998}, "sites": [["Mn", "2a", 0, 0, 0], ["Mn", "4d", 0, 0.5, 0.25], ["Fe", "2b", 0, 0, 0.5], ["N", "8i", 0.252, 0.252, 0.377]], "relaxed_in": "r²SCAN", "starting_structure": "a calculated one from the Alexandria database"}, "values": {"log_moment_slope_with_log_volume": 0.9, "hydrostatic_bulk_modulus_GPa": 155}, "ground_state": {"method": "r²SCAN", "program": "dft", "energy_above_hull_meV_per_atom": 69, "magnetic_order": "ferrimagnetic"}, "notes_on_the_results": {"notes": ["With 2% less and more volume (steps of 0.02 in ln V), and the shape and atoms relaxed, in the same magnetic order, the pressure changes by +3.15 and −3.03 GPa, which is a bulk modulus of 155 GPa. Each 1% of volume changes a by 0.34% and c by 0.32%.", "The integral of the spin density's size, which is 1.83 μB per atom, changes by −1.90% when squeezed and by +1.71% when stretched, so d ln m/d ln V is 0.90. The net moment changes by −0.018 and +0.001 μB per formula unit."]}, "run_times": {"this_property": ["r²SCAN relaxation in a fixed cell, 5 runs (8 atoms, 972 k-points, spin-polarised): from 14 s (1 step) to 17 s (2 steps) on 16 vCPUs (AMD EPYC), summing to 80 s."]}}